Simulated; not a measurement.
{"formula": "Na3TlCl6", "space_group": "C2", "property": "relaxed structure and formation energy", "method": {"name": "r²SCAN+rVV10", "program": "dft"}, "notes": ["A learned potential took the relaxation's first steps, and DFT finished it. No distortion of lower symmetry was looked for, except any that an order of spins or orbitals brings, so the crystal may be unstable against one.", "The values with spin–orbit coupling rest on a further run, with no atom moved. All the others leave it out.", "The hull is built from a list of measured and predicted phases of these elements, in the same method. Most of those were relaxed by a learned potential and then loosely by DFT, which in a few left the potential's cell as it was.", "Without spin–orbit coupling, which lowers free atoms of Tl, Pb, Bi and Po, the cohesive energy is too high.", "A label such as Na1 counts that element's sites, in the structure's order.", "The formation energy is relative to bcc Na, hcp Tl and Cl₂ molecules.", "The gap of a halide in r²SCAN+rVV10 is typically 25 to 35% too narrow, by our tests."], "structure": {"cell": {"a": 6.836, "b": 11.711, "c": 6.74, "beta": 109.97}, "sites": [["Na", "2a", 0, 0, 0], ["Na", "2a", 0, 0.3305, 0], ["Na", "2b", 0, 0.4932, 0.5], ["Tl", "2a", 0, 0.6681, 0], ["Cl", "4c", 0.2337, 0.509, 0.2387], ["Cl", "4c", 0.2315, 0.6647, 0.7653], ["Cl", "4c", 0.2403, 0.8275, 0.2346]], "relaxed_in": "r²SCAN+rVV10", "before_relaxation": {"source": "a calculated one, made by putting other elements into a structure from the Materials Project or the Crystallography Open Database and relaxing it with the learned potential PET-OMat", "space_group": "C2", "cell": {"a": 6.994, "b": 12.046, "c": 6.972, "beta": 109.66}, "sites": [["Na", "2a", 0, 0, 0], ["Na", "2a", 0, 0.3309, 0], ["Na", "2b", 0, 0.4964, 0.5], ["Tl", "2a", 0, 0.6685, 0], ["Cl", "4c", 0.2257, 0.511, 0.2344], ["Cl", "4c", 0.2319, 0.663, 0.7731], ["Cl", "4c", 0.2368, 0.8274, 0.225]]}}, "values": {"formation_energy_eV_per_atom": -1.66, "energy_above_hull_meV_per_atom": 4, "cohesive_energy_eV_per_atom": 3.02, "band_gap_eV": 2.9, "gap_is_direct": false, "least_direct_gap_eV": 3.04, "density_g_per_cm3": 3.18, "volume_Å3_per_atom": 25.36, "magnetic_order": "none", "formation_energy_with_spin_orbit_eV_per_atom": -1.651, "band_gap_with_spin_orbit_eV": 2.91, "least_direct_gap_with_spin_orbit_eV": 3.03, "dimensions_of_bonding": 3, "is_polar": true, "nearest_neighbours_Å": {"Tl–Cl": 2.59, "Na–Cl": 2.74}, "neighbours": {"Na1, Na2 and Na3": "6 Cl at 2.74 to 2.82 Å [NaCl₆ octahedron, angles 82 to 95°]", "Tl": "6 Cl (2 at 2.59, 2 at 2.62 and 2 at 2.63 Å) [TlCl₆ octahedron]", "Cl1, Cl2 and Cl3": "1 Tl at 2.59 to 2.63 Å and 3 Na at 2.74 to 2.82 Å"}, "shortest_distances_of_other_pairs_Å": {"Na–Na": 3.87, "Na–Tl": 3.89}, "lowest_mixture_of_other_formulas": [{"formula": "NaCl", "space_group": "Fm-3m", "share_of_atoms": 0.6, "formation_energy_eV_per_atom": -2.147, "structure_is_from": "the Materials Project"}, {"formula": "TlCl3", "space_group": "C2/m", "share_of_atoms": 0.4, "formation_energy_eV_per_atom": -0.939, "structure_is_from": "the Materials Project"}], "energy_above_that_mixture_meV_per_atom": 4}, "notes_on_the_results": {"notes": ["Through their 6 Cl, Na1 and Na2 each share edges with 5 Na and 3 Tl, and corners with 2 Na (Na–Cl–Na 172 to 173°). Through its 6 Cl, Na3 shares edges with 4 Na and 2 Tl, and corners with 4 Na (Na–Cl–Na 172 to 173°) and 2 Tl. Through its 6 Cl, Tl shares edges with 8 Na, and corners with 2 Na.", "Another structure of this formula, one built by analogy with a form of Na₃InCl₆, in space group P-31c, lies 5 meV per atom below the crystal, which counts as a tie, and has nearly the same volume.", "No moments survive from a start with parallel spins.", "The band gap is indirect, from the zone-boundary point k = (0, 1, 0) to Γ. The least direct gap lies at Γ. Here k is in the reciprocal axes of the conventional cell."], "on_the_method": {"known_error": "On compounds with a large volume per atom in our tests, it missed measured formation enthalpies by 0.06 eV per atom and volumes by 1.7% on average. Its competing phases and elements may have used any of our builds. Put on one zero, their energies agreed within 0.13 meV per atom in nine of ten, but about one magnetic run in fifty ended in another state."}}, "run_times": {"relaxation_and_ground_state": ["The learned potential PET-MAD, first guess at the structure, which DFT may not use (10 atoms): 11 s on 4 vCPUs (AMD EPYC).", "r²SCAN+rVV10 single point, 2 runs (10 atoms): 13 s (3×3×3 k-mesh) and 26 s (32 k-points, spin-polarised) on 4 vCPUs (Intel Xeon).", "r²SCAN+rVV10 single point (10 atoms, 180 k-points): 11 s on 16 vCPUs (Intel Xeon).", "r²SCAN+rVV10 relaxation (10 atoms, 32 k-points, 5 steps): 24 s on 4 vCPUs (Intel Xeon).", "r²SCAN+rVV10 single point with band energies (10 atoms, 36 k-points, bands at 68 k-points): 10 s on 16 vCPUs (Intel Xeon).", "r²SCAN+rVV10 single point with band energies (10 atoms, 36 k-points, bands at 10 k-points): 16 s on 4 vCPUs (Intel Xeon).", "r²SCAN+rVV10+SOC single point with band energies (10 atoms, 3×3×3 k-mesh, bands at 12 k-points): 5 s on 16 vCPUs (AMD EPYC).", "Together these used 13 vCPU-minutes."]}}